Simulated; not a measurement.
{"formula": "Li4SnSb2", "space_group": "R-3m", "property": "effective masses", "method": {"name": "r²SCAN without spin–orbit coupling or phonons, as the bare bands' conductivity masses, averaged over each edge's carriers at 300 K", "program": "The DFT code and BoltzTraP2 26.3.1", "known_error": "In our tests against HSE06 with spin–orbit coupling, r²SCAN's mean masses were 8% off for the electrons of 12 semiconductors and 13% off for the holes of nine, which were mostly too light."}, "notes": ["A carrier's mass is the harmonic mean over directions.", "The distance to the next band is the least at one k-point, among the states within 0.1 eV of the edge.", "Spin–orbit coupling on its heavy atoms can change the masses markedly.", "Coordinates of k are in the reciprocal axes of the conventional cell.", "The remaining notes are on the crystal's structure and ground state.", "With spin–orbit coupling a gap in r²SCAN is usually too narrow, so it needn't be nearer the real one than the gap without."], "caution": "The crystal's structure or ground state is in some doubt; see the notes after the results.", "structure": {"cell": {"a": 4.776, "c": 23.496}, "sites": [["Li", "6c", 0, 0, 0.1305], ["Li", "6c", 0, 0, 0.3867], ["Sn", "3a", 0, 0, 0], ["Sb", "6c", 0, 0, 0.2513]], "relaxed_in": "r²SCAN", "starting_structure": "a calculated one from the Alexandria database"}, "values": {"electron_mass_mₑ": 0.24, "electron_masses_by_direction_mₑ": {"in the ab plane": 0.23, "along c": 0.26}, "electron_density_of_states_mass_mₑ": 0.87, "effective_density_of_conduction_states_at_300_K_per_cm3": 2e+19, "conduction_bottom_at": "zone-boundary point k = (0.5, 0, 0.5)", "distance_to_the_next_conduction_band_eV": 0.19, "hole_mass_mₑ": 0.42, "hole_masses_by_direction_mₑ": {"in the ab plane": 0.36, "along c": 0.64}, "hole_density_of_states_mass_mₑ": 1.8, "effective_density_of_valence_states_at_300_K_per_cm3": 6e+19, "valence_top_at": "near k = (0.13, 0, 0.6)", "distance_to_the_next_valence_band_eV": 0.44}, "ground_state": {"method": "r²SCAN", "program": "dft", "energy_above_hull_meV_per_atom": 63, "magnetic_order": "none"}, "notes_on_the_results": {"notes": ["The remaining notes are on the crystal's structure and ground state.", "Without spin–orbit coupling, a narrow gap in r²SCAN of a compound of Sb, Te, Hg or Tl can be too wide as well as too narrow."]}, "run_times": {"this_property": ["r²SCAN single point with band energies, 2 runs (7 atoms, 196 k-points): 6 s (bands at 48 k-points) and 6 s (bands at 1 k-point) on 4 vCPUs (Intel Xeon).", "r²SCAN single point with band energies, 5 runs (7 atoms, 196 k-points): from 5 s (bands at 275 k-points) to 11 s (bands at 320 k-points) on 16 vCPUs (Intel Xeon), summing to 40 s.", "BoltzTraP2, band interpolation and Boltzmann transport (7 atoms, 4 bands, 793 irreducible k-points): 29 s on 4 vCPUs (Intel Xeon).", "Together these used 13 vCPU-minutes."]}}